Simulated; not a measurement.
{"material": "TiSi on AlP(001)", "family": "semiconductors under one contact", "design": {"semiconductor": "AlP", "face": "(001)", "contact": "TiSi"}, "name": "TiSi on AlP(001)", "semiconductor": "AlP", "semiconductor_face": "(001)", "contact": "TiSi", "contact_structure": "FeB type", "contact_space_group": "Pnma", "spin": "none, so any magnetic order is left out", "terminating_element": null, "segregated_element": null, "method": "Periodic cells of alternating semiconductor and contact, each with two interfaces and its own orientation of the contact, which takes the strain. The learned potential PET-MAD chose each cell's endings and arrangement. Our DFT code then relaxed all but the semiconductor's middle in r²SCAN (PAW, 480 eV). A barrier joins r²SCAN's Fermi level to the bulk's HSE06 band edges through the electrostatic potential in that middle, with spin–orbit coupling in the valence edge. It and the interface energy are means of the cell's two interfaces. The interface energy is against the bulk semiconductor and the strained contact, whose strain energy is the learned potential's, at the chemical potentials given, and against the pure element for any added atoms. A relaxation has settled once its forces are under 0.12 eV/Å and the next step promises under 0.03 eV, or once they are under 0.35 eV/Å and two steps have gained under 0.03 eV.", "check_against_measurements": {"summary": "The calculated electron barriers were compared with 84 published values, for cleanly laid metals and a few silicides on 16 semiconductors, and their difference between two semiconductors under one contact was 0.42 eV off (root mean square), or 0.38 eV without two partly finished cases. Diamond, SiC, GaN and ZnO were then set aside, as their barriers had been 0.6 to 1.2 eV off in separate checks of changing the contact, and on the other eleven it was 0.30 eV off, against 0.58 eV for predicting none, with barriers that were 0.16 eV too low on average, and nearly 0.4 eV on ZnS, ZnTe and CdTe. The difference between two contacts on one III–V crystal was worse than predicting none, and so was that between two nitrides or other such compounds on Si or Ge. On Ge, counting a later comparison, six of the seven contacts that were calculated under 0.35 eV measure 0.49 to 0.60. The ordered alloys, InAs, GaSb, AlSb, AlP, BP, BAs, BeTe, CdSe, the polar faces of CdS, compound contacts on any of these but Si and Ge, hole barriers, interface energies and the effect of changing the face are unchecked.", "properties": {"electron barrier": {"bar": "missed, with an error in a change of 0.42 eV, against a bar of 0.40 and 1.50 for predicting no change, once two partly finished cases are counted", "least_change_taken_as_resolved": "0.45 eV"}}, "failed": {"a barrier's change between two contacts on one III–V crystal": "an error in a change of 0.22 eV, against a bar of 0.40 and 0.17 for predicting no change", "a barrier's change between two nitrides or other such compounds on Si or Ge": "an error in a change of 0.36 eV, against a bar of 0.40 and 0.26 for predicting no change"}}, "notes": ["every interface is clean and at 0 K; the search lets the outer 3 to 4 Å of each crystal mix, which for a reactive metal can take up most or all of the contact, as that may be only 11 Å thick", "the search is short and can miss the lowest arrangement, and the barriers have no image lowering or band bending", "the k-mesh is shifted to leave out the zone's centre, so states at a band's very edge aren't sampled; a negative barrier means that the Fermi level lies in the band, and its size is rough", "VASP supplied the band edges' small steps from the k-mesh to the true extrema, and the spin–orbit shift"], "caution": "Some of these results are doubtful; see the notes after them.", "electron_barrier_eV": 0.5, "hole_barrier_eV": 1.75, "hse06_band_gap_eV": 2.26, "interface_energy_J_per_m2": 0.81, "values_are": "means over the cells", "cells_without_a_result": 0, "barrier_standard_error_eV": 0.1, "barrier_standard_error_is": "from the difference between a cell's two interfaces", "chemical_potentials_against_the_elements_eV": {"Al": -0.75, "P": -0.75, "Ti": -0.8, "Si": -0.8}, "cells": [{"contact_face": "(100)", "contact_strains_percent": [4.0, -4.7], "area_angstrom2": 89.8, "formula": "Al48P55Si50Ti63", "electron_barrier_eV": 0.58, "hole_barrier_eV": 1.68, "interface_energy_J_per_m2": 1.05, "rough_electron_barriers_at_the_semiconductors_upper_and_lower_faces_from_the_field_in_its_middle_eV": [0.75, 0.4], "depth_of_the_deepest_atom_whose_bonding_differs_from_the_bulks_angstrom": 4.0, "k_mesh": [4, 4, 1], "largest_force_eV_per_angstrom": 0.239, "relaxation_settled": true, "thickest_mixed_layer_angstrom": 1.7, "contact_atoms": 113, "contact_atoms_over_3.6_angstrom_from_the_semiconductors": 81, "structure_from_the_learned_potential": {"lattice_angstrom": [[3.869, 7.738, 0.0], [-7.738, 7.738, 0.0], [0.669, -4.754, 42.014]], "species": ["Si", "Si", "Si", "Si", "Si", "Si", "Si", "Si", "Si", "Si", "Ti", "Ti", "Ti", "Ti", "Ti", "Ti", "Ti", "Ti", "Ti", "Ti", "P", "P", "P", "P", "P", "P", "P", "Al", "Al", "Ti", "Al", "Al", "Al", "Al", "P", "P", "P", "P", "P", "P", "Al", "Al", "Al", "Al", "Al", "Al", "P", "P", "P", "P", "P", "P", "Al", "Al", "Al", "Al", "Al", "Al", "P", "P", "P", "P", "P", "P", "Al", "Al", "Al", "Al", "Al", "Al", "P", "P", "P", "P", "P", "P", "Al", "Al", "Al", "Al", "Al", "Al", "P", "P", "P", "P", "P", "P", "Al", "Al", "Al", "Al", "Al", "Al", "P", "P", "P", "P", "P", "P", "Al", "Al", "Al", "Al", "Al", "Al", "P", "P", "P", "P", "P", "P", "Al", "Al", "Al", "Al", "Ti", "Al", "P", "Ti", "Al", "P", "P", "P", "P", "P", "Ti", "Ti", "Ti", "Ti", "Ti", "Ti", "Ti", "Ti", "Ti", "Ti", "Si", "Si", "Si", "Si", "Si", "Si", "Si", "Si", "Si", "Si", "Ti", "Ti", "Ti", "Ti", "Ti", "Ti", "Ti", "Ti", "Ti", "Ti", "Si", "Si", "Si", "Si", "Si", "Si", "Si", "Si", "Si", "Si", "Ti", "Ti", "Ti", "Ti", "Ti", "Ti", "Ti", "Ti", "Ti", "Ti", "Si", "Si", "Si", "Si", "Si", "Si", "Si", "Si", "Si", "Si", "Ti", "Ti", "Ti", "Ti", "Ti", "Ti", "Ti", "Ti", "Ti", "Ti", "Si", "Si", "Si", "Si", "Si", "Si", "Si", "Si", "Si", "Si", "Ti", "Ti", "Ti", "Ti", "Ti", "Ti", "Ti", "Ti", "Ti", "Ti"], "cartesian_positions_angstrom": [[-3.717, 5.105, -14.054], [-0.538, 6.704, -14.003], [2.493, 8.239, -13.922], [-2.906, 11.33, -13.891], [-5.958, 9.831, -13.851], [-0.664, 10.745, -13.44], [-3.751, 9.163, -13.43], [-1.458, 4.624, -13.414], [-6.863, 7.651, -13.377], [1.668, 6.063, -13.28], [-2.755, 6.939, -12.71], [-0.344, 2.382, -12.562], [0.395, 8.57, -12.488], [-1.906, 13.204, -12.445], [-4.824, 11.606, -12.238], [-2.121, 9.832, -11.638], [-3.079, 3.984, -11.611], [-5.296, 8.436, -11.549], [3.071, 7.192, -11.524], [-0.049, 5.652, -11.436], [-1.383, 7.616, -11.006], [-4.064, 6.136, -10.618], [-0.865, 3.62, -10.526], [-3.68, 13.05, -10.477], [0.246, 1.285, -10.337], [-4.016, 10.004, -10.16], [0.075, 9.935, -10.171], [1.85, 5.551, -9.311], [-1.902, 5.606, -9.245], [0.095, 7.714, -9.218], [-1.9, 13.489, -8.998], [-1.712, 2.086, -8.864], [-2.034, 9.772, -8.795], [-5.824, 9.61, -8.752], [-1.91, 7.667, -7.638], [1.945, 7.66, -7.619], [1.893, 3.897, -7.563], [-5.796, 7.635, -7.507], [-1.896, 11.671, -7.472], [-1.954, 3.951, -7.456], [-0.002, -0.016, -6.151], [-0.01, 3.896, -6.148], [0.008, 7.732, -6.135], [0.016, 11.612, -6.112], [-3.847, 7.715, -6.154], [-3.892, 11.624, -6.176], [0.0, 1.935, -4.788], [0.0, 5.804, -4.788], [0.0, 9.673, -4.788], [-3.869, 5.804, -4.788], [-3.869, 9.673, -4.788], [-3.869, 13.542, -4.788], [-5.804, 5.804, -3.42], [-5.804, 9.673, -3.42], [1.935, 5.804, -3.42], [1.935, 9.673, -3.42], [-1.935, 5.804, -3.42], [-1.935, 9.673, -3.42], [-5.804, 7.738, -2.052], [-5.804, 11.608, -2.052], [1.935, 7.738, -2.052], [-1.935, 3.869, -2.052], [-1.935, 7.738, -2.052], [-1.935, 11.608, -2.052], [0.0, 11.608, -0.684], [-3.869, 7.738, -0.684], [-3.869, 11.608, -0.684], [0.0, 0.0, -0.684], [0.0, 3.869, -0.684], [0.0, 7.738, -0.684], [-3.869, 5.804, 0.684], [-3.869, 9.673, 0.684], [-3.869, 13.542, 0.684], [0.0, 1.935, 0.684], [0.0, 5.804, 0.684], [0.0, 9.673, 0.684], [1.935, 9.673, 2.052], [-1.935, 5.804, 2.052], [-1.935, 9.673, 2.052], [-1.935, 13.542, 2.052], [-5.804, 9.673, 2.052], [1.935, 5.804, 2.052], [-1.935, 3.869, 3.42], [-1.935, 7.738, 3.42], [-1.935, 11.608, 3.42], [-5.804, 7.738, 3.42], [-5.804, 11.608, 3.42], [1.935, 7.738, 3.42], [0.0, 0.0, 4.788], [0.0, 3.869, 4.788], [0.0, 7.738, 4.788], [-3.869, 3.869, 4.788], [-3.869, 7.738, 4.788], [-3.869, 11.608, 4.788], [-0.006, 1.93, 6.223], [-0.04, 5.802, 6.134], [-0.025, 9.68, 6.171], [-3.856, 5.819, 6.179], [-3.936, 9.649, 6.14], [-3.759, 13.551, 6.151], [1.968, 5.808, 7.337], [-2.015, 9.728, 7.469], [-1.946, 5.834, 7.568], [-1.977, 2.013, 7.571], [-5.789, 9.602, 7.61], [-5.72, 5.801, 7.633], [-5.638, 11.682, 8.758], [1.83, 7.663, 8.743], [-1.899, 11.564, 8.9], [-2.006, 3.96, 8.987], [-1.987, 7.835, 8.937], [-5.757, 7.693, 9.095], [0.144, 3.924, 9.923], [3.717, 7.682, 10.066], [-3.823, 11.952, 10.237], [-0.008, 7.392, 10.19], [-1.631, 9.923, 10.813], [-2.614, 7.153, 11.147], [-0.076, 1.984, 11.175], [-2.167, 3.665, 11.517], [-5.226, 7.771, 11.545], [-3.953, 9.985, 11.601], [0.505, 9.167, 11.696], [-0.762, 11.856, 11.752], [0.277, 4.954, 12.072], [-4.033, 13.97, 11.984], [-6.114, 10.378, 12.855], [2.537, 8.65, 12.922], [-2.926, 11.902, 12.956], [-0.577, 7.218, 12.913], [-3.81, 5.817, 13.052], [-3.297, 8.745, 13.719], [2.035, 5.663, 13.826], [-0.202, 10.351, 13.836], [-6.451, 7.164, 13.92], [-1.018, 4.141, 14.027], [-4.59, 11.251, 14.734], [0.104, 1.886, 14.744], [-2.195, 6.587, 14.772], [0.884, 8.105, 14.765], [-1.487, 12.762, 14.831], [-5.38, 9.074, 15.246], [-2.342, 10.589, 15.255], [-3.124, 4.461, 15.351], [3.092, 7.494, 15.35], [0.013, 5.997, 15.389], [-3.562, 13.043, 16.218], [-1.996, 2.229, 16.199], [-4.314, 6.891, 16.2], [1.092, 3.76, 16.205], [-1.213, 8.443, 16.186], [-3.932, 9.961, 17.186], [1.493, 6.873, 17.237], [-0.851, 11.493, 17.204], [-7.001, 8.412, 17.188], [-1.61, 5.317, 17.227], [-5.045, 12.179, 18.074], [0.377, 9.092, 18.07], [-5.807, 5.992, 18.063], [-0.396, 2.888, 18.071], [-2.709, 7.544, 18.057], [-1.85, 9.664, 18.672], [-4.155, 14.308, 18.674], [-2.623, 3.474, 18.674], [-4.933, 8.118, 18.665], [0.474, 5.016, 18.68], [-2.952, 11.881, 19.519], [2.465, 8.783, 19.527], [-3.725, 5.695, 19.523], [-6.046, 10.328, 19.523], [-0.633, 7.24, 19.528], [-3.34, 8.785, 20.54], [2.079, 5.694, 20.541], [-0.248, 10.333, 20.541], [-6.43, 7.241, 20.54], [-1.021, 4.142, 20.543], [-4.548, 11.215, 21.387], [0.865, 8.116, 21.393], [-1.456, 12.758, 21.387], [0.094, 1.928, 21.391], [-2.232, 6.567, 21.392], [-2.331, 10.638, 22.002], [3.092, 7.545, 21.999], [-3.106, 4.446, 22.004], [-5.422, 9.093, 21.998], [-0.007, 5.995, 22.0], [-3.535, 13.067, 22.85], [-1.994, 2.225, 22.848], [-4.322, 6.87, 22.85], [1.112, 3.779, 22.847], [-1.226, 8.416, 22.848], [-3.934, 9.967, 23.868], [1.495, 6.872, 23.861], [-0.84, 11.514, 23.871], [-7.015, 8.42, 23.864], [-1.608, 5.324, 23.866], [-5.016, 12.193, 24.72], [0.367, 9.086, 24.712], [-5.805, 5.993, 24.73], [-0.386, 2.904, 24.707], [-2.731, 7.541, 24.708], [-1.864, 9.664, 25.323], [-4.152, 14.323, 25.331], [-2.621, 3.471, 25.307], [-4.937, 8.12, 25.342], [0.496, 5.023, 25.308], [-2.943, 11.906, 26.229], [2.468, 8.804, 26.161], [-3.724, 5.695, 26.202], [-6.025, 10.346, 26.17], [-0.669, 7.219, 26.153], [-3.337, 8.77, 27.224], [2.097, 5.696, 27.183], [-0.266, 10.323, 27.162], [-6.408, 7.24, 27.223], [-1.012, 4.143, 27.143]]}, "structure_relaxed_in_r2scan": {"lattice_angstrom": [[3.869, 7.738, 0.0], [-7.738, 7.738, 0.0], [0.648, -4.75, 41.896]], "species": ["Si", "Si", "Si", "Si", "Si", "Si", "Si", "Si", "Si", "Si", "Ti", "Ti", "Ti", "Ti", "Ti", "Ti", "Ti", "Ti", "Ti", "Ti", "P", "P", "P", "P", "P", "P", "P", "Al", "Al", "Ti", "Al", "Al", "Al", "Al", "P", "P", "P", "P", "P", "P", "Al", "Al", "Al", "Al", "Al", "Al", "P", "P", "P", "P", "P", "P", "Al", "Al", "Al", "Al", "Al", "Al", "P", "P", "P", "P", "P", "P", "Al", "Al", "Al", "Al", "Al", "Al", "P", "P", "P", "P", "P", "P", "Al", "Al", "Al", "Al", "Al", "Al", "P", "P", "P", "P", "P", "P", "Al", "Al", "Al", "Al", "Al", "Al", "P", "P", "P", "P", "P", "P", "Al", "Al", "Al", "Al", "Al", "Al", "P", "P", "P", "P", "P", "P", "Al", "Al", "Al", "Al", "Ti", "Al", "P", "Ti", "Al", "P", "P", "P", "P", "P", "Ti", "Ti", "Ti", "Ti", "Ti", "Ti", "Ti", "Ti", "Ti", "Ti", "Si", "Si", "Si", "Si", "Si", "Si", "Si", "Si", "Si", "Si", "Ti", "Ti", "Ti", "Ti", "Ti", "Ti", "Ti", "Ti", "Ti", "Ti", "Si", "Si", "Si", "Si", "Si", "Si", "Si", "Si", "Si", "Si", "Ti", "Ti", "Ti", "Ti", "Ti", "Ti", "Ti", "Ti", "Ti", "Ti", "Si", "Si", "Si", "Si", "Si", "Si", "Si", "Si", "Si", "Si", "Ti", "Ti", "Ti", "Ti", "Ti", "Ti", "Ti", "Ti", "Ti", "Ti", "Si", "Si", "Si", "Si", "Si", "Si", "Si", "Si", "Si", "Si", "Ti", "Ti", "Ti", "Ti", "Ti", "Ti", "Ti", "Ti", "Ti", "Ti"], "cartesian_positions_angstrom": [[-3.696, 5.077, -14.054], [-0.511, 6.702, -13.998], [2.514, 8.244, -13.901], [-2.886, 11.324, -13.878], [-5.934, 9.815, -13.826], [-0.644, 10.744, -13.396], [-3.726, 9.171, -13.39], [-1.437, 4.623, -13.424], [-6.852, 7.637, -13.353], [1.688, 6.062, -13.274], [-2.766, 6.922, -12.725], [-0.318, 2.396, -12.531], [0.413, 8.544, -12.447], [-1.876, 13.193, -12.458], [-4.793, 11.611, -12.205], [-2.046, 9.796, -11.575], [-3.051, 4.008, -11.606], [-5.294, 8.434, -11.54], [3.077, 7.163, -11.495], [-0.025, 5.642, -11.466], [-1.398, 7.543, -11.017], [-4.059, 6.135, -10.602], [-0.806, 3.646, -10.465], [-3.671, 13.032, -10.451], [0.249, 1.239, -10.31], [-4.01, 10.005, -10.185], [0.08, 10.031, -10.105], [1.802, 5.522, -9.353], [-1.921, 5.606, -9.241], [0.074, 7.782, -9.283], [-1.9, 13.495, -8.996], [-1.697, 2.071, -8.897], [-2.041, 9.743, -8.776], [-5.802, 9.58, -8.76], [-1.914, 7.662, -7.593], [1.931, 7.694, -7.618], [1.886, 3.888, -7.582], [-5.799, 7.624, -7.491], [-1.908, 11.665, -7.475], [-1.956, 3.937, -7.467], [-0.011, -0.018, -6.158], [-0.014, 3.893, -6.163], [0.016, 7.738, -6.147], [0.012, 11.612, -6.123], [-3.855, 7.714, -6.151], [-3.902, 11.625, -6.186], [0.0, 1.935, -4.788], [0.0, 5.804, -4.788], [0.0, 9.673, -4.788], [-3.869, 5.804, -4.788], [-3.869, 9.673, -4.788], [-3.869, 13.542, -4.788], [-5.804, 5.804, -3.42], [-5.804, 9.673, -3.42], [1.935, 5.804, -3.42], [1.935, 9.673, -3.42], [-1.935, 5.804, -3.42], [-1.935, 9.673, -3.42], [-5.804, 7.738, -2.052], [-5.804, 11.608, -2.052], [1.935, 7.738, -2.052], [-1.935, 3.869, -2.052], [-1.935, 7.738, -2.052], [-1.935, 11.608, -2.052], [0.0, 11.608, -0.684], [-3.869, 7.738, -0.684], [-3.869, 11.608, -0.684], [0.0, 0.0, -0.684], [0.0, 3.869, -0.684], [0.0, 7.738, -0.684], [-3.869, 5.804, 0.684], [-3.869, 9.673, 0.684], [-3.869, 13.542, 0.684], [0.0, 1.935, 0.684], [0.0, 5.804, 0.684], [0.0, 9.673, 0.684], [1.935, 9.673, 2.052], [-1.935, 5.804, 2.052], [-1.935, 9.673, 2.052], [-1.935, 13.542, 2.052], [-5.804, 9.673, 2.052], [1.935, 5.804, 2.052], [-1.935, 3.869, 3.42], [-1.935, 7.738, 3.42], [-1.935, 11.608, 3.42], [-5.804, 7.738, 3.42], [-5.804, 11.608, 3.42], [1.935, 7.738, 3.42], [0.0, 0.0, 4.788], [0.0, 3.869, 4.788], [0.0, 7.738, 4.788], [-3.869, 3.869, 4.788], [-3.869, 7.738, 4.788], [-3.869, 11.608, 4.788], [-0.0, 1.932, 6.221], [-0.035, 5.803, 6.13], [-0.022, 9.68, 6.164], [-3.86, 5.816, 6.174], [-3.939, 9.648, 6.136], [-3.758, 13.553, 6.15], [1.971, 5.81, 7.353], [-2.014, 9.715, 7.465], [-1.945, 5.834, 7.564], [-1.975, 2.014, 7.578], [-5.786, 9.61, 7.631], [-5.723, 5.799, 7.65], [-5.618, 11.696, 8.784], [1.814, 7.669, 8.755], [-1.92, 11.543, 8.879], [-2.005, 3.964, 8.962], [-1.981, 7.812, 8.935], [-5.76, 7.692, 9.112], [0.135, 3.911, 9.913], [3.702, 7.685, 10.075], [-3.81, 11.935, 10.291], [-0.015, 7.426, 10.215], [-1.662, 9.958, 10.837], [-2.612, 7.121, 11.138], [-0.07, 1.989, 11.178], [-2.133, 3.678, 11.527], [-5.219, 7.735, 11.573], [-3.979, 9.952, 11.64], [0.475, 9.173, 11.735], [-0.755, 11.866, 11.754], [0.286, 4.919, 12.076], [-3.991, 13.95, 11.967], [-6.111, 10.362, 12.884], [2.511, 8.752, 12.964], [-2.929, 11.866, 12.956], [-0.57, 7.173, 12.899], [-3.768, 5.784, 13.081], [-3.304, 8.718, 13.735], [2.061, 5.673, 13.833], [-0.2, 10.373, 13.845], [-6.449, 7.141, 13.948], [-1.0, 4.138, 14.056], [-4.589, 11.254, 14.744], [0.12, 1.884, 14.782], [-2.18, 6.575, 14.797], [0.875, 8.1, 14.774], [-1.479, 12.749, 14.835], [-5.371, 9.072, 15.264], [-2.343, 10.588, 15.262], [-3.117, 4.464, 15.375], [3.086, 7.515, 15.362], [0.021, 5.991, 15.4], [-3.564, 13.059, 16.206], [-1.991, 2.233, 16.202], [-4.315, 6.887, 16.2], [1.103, 3.767, 16.206], [-1.217, 8.452, 16.181], [-3.935, 9.978, 17.211], [1.491, 6.888, 17.24], [-0.855, 11.501, 17.227], [-7.004, 8.426, 17.207], [-1.607, 5.333, 17.251], [-5.04, 12.184, 18.066], [0.376, 9.097, 18.055], [-5.809, 5.992, 18.051], [-0.395, 2.895, 18.061], [-2.713, 7.549, 18.048], [-1.846, 9.655, 18.664], [-4.152, 14.303, 18.664], [-2.617, 3.467, 18.66], [-4.931, 8.109, 18.654], [0.484, 5.011, 18.671], [-2.945, 11.867, 19.485], [2.47, 8.776, 19.492], [-3.719, 5.681, 19.486], [-6.038, 10.317, 19.487], [-0.626, 7.232, 19.486], [-3.335, 8.776, 20.523], [2.087, 5.685, 20.526], [-0.24, 10.324, 20.523], [-6.424, 7.226, 20.525], [-1.013, 4.129, 20.529], [-4.545, 11.208, 21.347], [0.87, 8.109, 21.353], [-1.451, 12.75, 21.346], [0.098, 1.92, 21.352], [-2.227, 6.56, 21.351], [-2.334, 10.641, 21.958], [3.09, 7.549, 21.959], [-3.107, 4.448, 21.96], [-5.425, 9.095, 21.957], [-0.01, 5.998, 21.958], [-3.54, 13.075, 22.782], [-1.997, 2.233, 22.785], [-4.324, 6.872, 22.783], [1.107, 3.786, 22.782], [-1.231, 8.427, 22.78], [-3.937, 9.978, 23.82], [1.491, 6.882, 23.818], [-0.842, 11.522, 23.826], [-7.021, 8.43, 23.824], [-1.612, 5.333, 23.821], [-5.021, 12.196, 24.648], [0.362, 9.09, 24.645], [-5.807, 5.994, 24.658], [-0.389, 2.908, 24.641], [-2.734, 7.544, 24.635], [-1.861, 9.656, 25.252], [-4.149, 14.308, 25.261], [-2.617, 3.465, 25.241], [-4.934, 8.11, 25.26], [0.496, 5.015, 25.239], [-2.94, 11.885, 26.116], [2.474, 8.785, 26.056], [-3.719, 5.677, 26.099], [-6.011, 10.335, 26.065], [-0.67, 7.194, 26.054], [-3.349, 8.772, 27.133], [2.095, 5.69, 27.104], [-0.268, 10.323, 27.088], [-6.4, 7.231, 27.132], [-1.01, 4.148, 27.082]]}}, {"contact_face": "(011)", "contact_strains_percent": [-0.9, -6.0], "area_angstrom2": 74.9, "formula": "Al40P45Si32Ti41", "electron_barrier_eV": 0.46, "hole_barrier_eV": 1.79, "interface_energy_J_per_m2": 0.74, "rough_electron_barriers_at_the_semiconductors_upper_and_lower_faces_from_the_field_in_its_middle_eV": [0.63, 0.3], "k_mesh": [4, 4, 1], "largest_force_eV_per_angstrom": 0.037, "relaxation_settled": true, "thickest_mixed_layer_angstrom": 0.5, "contact_atoms": 73, "contact_atoms_over_3.6_angstrom_from_the_semiconductors": 48, "structure_from_the_learned_potential": {"lattice_angstrom": [[3.869, 7.738, 0.0], [-7.738, 3.869, 0.0], [-3.414, -1.158, 37.256]], "species": ["Ti", "Ti", "Ti", "Ti", "Si", "Si", "Si", "Si", "Si", "Si", "Si", "Si", "Ti", "Ti", "Ti", "Ti", "Ti", "Ti", "Ti", "Ti", "P", "P", "P", "P", "P", "Ti", "Al", "Al", "Al", "Al", "Al", "P", "P", "P", "P", "P", "Al", "Al", "Al", "Al", "Al", "P", "P", "P", "P", "P", "Al", "Al", "Al", "Al", "Al", "P", "P", "P", "P", "P", "Al", "Al", "Al", "Al", "Al", "P", "P", "P", "P", "P", "Al", "Al", "Al", "Al", "Al", "P", "P", "P", "P", "P", "Al", "Al", "Al", "Al", "Al", "P", "P", "P", "P", "P", "Al", "Al", "Al", "Al", "Al", "P", "P", "P", "P", "P", "Al", "Al", "Al", "Al", "Al", "P", "P", "P", "P", "P", "Ti", "Ti", "Ti", "Ti", "Ti", "Ti", "Ti", "Ti", "Si", "Si", "Si", "Si", "Si", "Si", "Si", "Si", "Ti", "Ti", "Ti", "Ti", "Ti", "Ti", "Ti", "Ti", "Si", "Si", "Si", "Si", "Si", "Si", "Si", "Si", "Ti", "Ti", "Ti", "Ti", "Ti", "Ti", "Ti", "Ti", "Si", "Si", "Si", "Si", "Si", "Si", "Si", "Si", "Ti", "Ti", "Ti", "Ti"], "cartesian_positions_angstrom": [[-2.315, 3.602, -14.508], [-5.589, 3.518, -14.476], [0.258, 5.419, -14.478], [-4.267, 9.411, -14.447], [-4.094, 5.445, -13.724], [-0.009, 2.845, -13.714], [-1.963, 8.681, -13.724], [1.699, 7.387, -13.699], [-3.895, 2.146, -13.193], [-1.866, 5.677, -13.018], [1.878, 4.065, -13.002], [-3.807, 11.475, -12.855], [-0.334, 7.525, -12.158], [-3.575, 7.443, -12.13], [-1.668, 1.588, -12.072], [-6.077, 5.523, -12.026], [-3.481, 4.068, -11.703], [-2.152, 10.076, -11.674], [-0.358, 4.235, -11.699], [2.218, 6.079, -11.628], [0.032, 9.559, -10.51], [-4.004, 5.879, -10.223], [0.121, 6.067, -10.189], [-0.042, 2.363, -10.208], [-3.798, 9.046, -10.155], [-3.816, 11.552, -10.014], [-1.938, 5.8, -8.998], [-2.061, 1.975, -8.939], [-1.763, 9.577, -8.899], [-5.815, 5.894, -8.82], [1.968, 5.767, -8.799], [-5.872, 3.844, -7.611], [2.034, 7.784, -7.568], [-1.974, 3.896, -7.562], [-1.902, 7.682, -7.526], [1.906, 3.886, -7.421], [0.034, 7.726, -6.166], [-3.892, 3.879, -6.176], [-3.84, 7.738, -6.138], [0.021, 0.005, -6.117], [-0.064, 3.87, -6.133], [0.0, 9.673, -4.788], [-3.869, 5.804, -4.788], [-3.869, 9.673, -4.788], [0.0, 1.935, -4.788], [0.0, 5.804, -4.788], [1.935, 5.804, -3.42], [-1.935, 1.935, -3.42], [-1.935, 5.804, -3.42], [-1.935, 9.673, -3.42], [-5.804, 5.804, -3.42], [1.935, 7.738, -2.052], [-1.935, 3.869, -2.052], [-1.935, 7.738, -2.052], [-5.804, 3.869, -2.052], [1.935, 3.869, -2.052], [-3.869, 7.738, -0.684], [0.0, 0.0, -0.684], [0.0, 3.869, -0.684], [0.0, 7.738, -0.684], [-3.869, 3.869, -0.684], [-3.869, 9.673, 0.684], [0.0, 1.935, 0.684], [0.0, 5.804, 0.684], [-3.869, 1.935, 0.684], [-3.869, 5.804, 0.684], [-1.935, 5.804, 2.052], [-1.935, 9.673, 2.052], [-5.804, 5.804, 2.052], [1.935, 5.804, 2.052], [-1.935, 1.935, 2.052], [-1.935, 7.738, 3.42], [-5.804, 3.869, 3.42], [1.935, 3.869, 3.42], [1.935, 7.738, 3.42], [-1.935, 3.869, 3.42], [0.0, 3.869, 4.788], [0.0, 7.738, 4.788], [-3.869, 3.869, 4.788], [-3.869, 7.738, 4.788], [0.0, 0.0, 4.788], [0.007, 5.805, 6.164], [-3.864, 1.933, 6.182], [-3.882, 5.803, 6.155], [-3.868, 9.676, 6.155], [-0.001, 1.932, 6.162], [-1.944, 5.81, 7.5], [-5.812, 5.77, 7.53], [1.948, 5.836, 7.528], [-1.949, 9.659, 7.532], [-1.915, 1.946, 7.546], [-5.776, 7.737, 8.843], [-1.97, 3.906, 8.896], [-1.908, 7.716, 8.906], [-5.851, 3.834, 8.932], [1.973, 7.762, 8.954], [0.022, 4.016, 10.151], [-3.867, 7.655, 10.216], [-3.904, 3.748, 10.264], [0.02, 7.808, 10.283], [-3.865, 11.567, 10.397], [-0.124, 2.171, 11.544], [-4.182, 5.663, 11.608], [0.376, 5.822, 11.638], [-3.813, 9.522, 11.695], [-0.089, 9.705, 11.891], [-6.138, 5.529, 13.142], [-3.556, 7.435, 13.14], [-1.753, 1.476, 13.154], [-0.384, 7.504, 13.18], [-0.316, 4.197, 13.502], [2.216, 6.079, 13.53], [-3.551, 4.092, 13.547], [-2.195, 9.99, 13.559], [-2.032, 5.932, 14.443], [-0.081, 0.121, 14.465], [-5.78, 7.573, 14.464], [0.022, 9.473, 14.649], [-1.907, 2.947, 15.156], [-5.56, 4.206, 15.176], [0.211, 6.14, 15.194], [-3.869, 8.774, 15.2], [0.401, 2.212, 15.924], [-4.148, 6.193, 15.928], [-1.561, 7.994, 15.96], [1.679, 8.099, 15.972], [-4.038, 2.998, 16.804], [1.749, 4.906, 16.756], [-1.453, 4.836, 16.744], [-3.374, 10.657, 16.77], [-3.68, 8.114, 17.525], [-1.73, 2.31, 17.513], [0.001, 6.754, 17.525], [-5.804, 4.843, 17.516], [0.17, 3.53, 18.179], [-1.766, 9.328, 18.184], [-3.545, 5.02, 18.179], [2.262, 6.921, 18.192], [0.543, 8.738, 19.028], [-5.266, 6.81, 19.044], [-2.056, 6.854, 19.041], [-0.124, 1.056, 19.037], [-2.023, 3.643, 19.682], [-3.951, 9.448, 19.699], [0.572, 5.533, 19.703], [-5.232, 3.59, 19.69], [-1.636, 8.846, 20.547], [0.276, 3.064, 20.552], [2.057, 7.402, 20.548], [-3.743, 5.434, 20.54], [-5.553, 8.15, 21.208], [-3.6, 2.327, 21.204], [-1.484, 5.612, 21.217], [-7.294, 3.69, 21.206], [-1.293, 1.68, 21.989], [-3.244, 7.452, 21.92], [-0.029, 7.524, 22.006], [-5.846, 5.614, 21.968]]}, "structure_relaxed_in_r2scan": {"lattice_angstrom": [[3.869, 7.738, 0.0], [-7.738, 3.869, 0.0], [-3.382, -1.142, 37.287]], "species": ["Ti", "Ti", "Ti", "Ti", "Si", "Si", "Si", "Si", "Si", "Si", "Si", "Si", "Ti", "Ti", "Ti", "Ti", "Ti", "Ti", "Ti", "Ti", "P", "P", "P", "P", "P", "Ti", "Al", "Al", "Al", "Al", "Al", "P", "P", "P", "P", "P", "Al", "Al", "Al", "Al", "Al", "P", "P", "P", "P", "P", "Al", "Al", "Al", "Al", "Al", "P", "P", "P", "P", "P", "Al", "Al", "Al", "Al", "Al", "P", "P", "P", "P", "P", "Al", "Al", "Al", "Al", "Al", "P", "P", "P", "P", "P", "Al", "Al", "Al", "Al", "Al", "P", "P", "P", "P", "P", "Al", "Al", "Al", "Al", "Al", "P", "P", "P", "P", "P", "Al", "Al", "Al", "Al", "Al", "P", "P", "P", "P", "P", "Ti", "Ti", "Ti", "Ti", "Ti", "Ti", "Ti", "Ti", "Si", "Si", "Si", "Si", "Si", "Si", "Si", "Si", "Ti", "Ti", "Ti", "Ti", "Ti", "Ti", "Ti", "Ti", "Si", "Si", "Si", "Si", "Si", "Si", "Si", "Si", "Ti", "Ti", "Ti", "Ti", "Ti", "Ti", "Ti", "Ti", "Si", "Si", "Si", "Si", "Si", "Si", "Si", "Si", "Ti", "Ti", "Ti", "Ti"], "cartesian_positions_angstrom": [[-2.338, 3.596, -14.498], [-5.601, 3.515, -14.474], [0.223, 5.422, -14.49], [-4.297, 9.394, -14.453], [-4.132, 5.44, -13.731], [-0.044, 2.842, -13.73], [-2.001, 8.676, -13.726], [1.664, 7.372, -13.698], [-3.903, 2.123, -13.199], [-1.903, 5.674, -13.022], [1.852, 4.061, -13.03], [-3.829, 11.447, -12.871], [-0.362, 7.506, -12.144], [-3.619, 7.431, -12.101], [-1.676, 1.577, -12.052], [-6.125, 5.497, -12.056], [-3.541, 4.072, -11.716], [-2.127, 10.072, -11.673], [-0.365, 4.235, -11.701], [2.221, 6.062, -11.622], [0.04, 9.541, -10.516], [-3.973, 5.875, -10.176], [0.109, 6.037, -10.164], [-0.024, 2.37, -10.215], [-3.793, 9.035, -10.156], [-3.813, 11.546, -9.985], [-1.929, 5.819, -8.94], [-2.044, 1.956, -8.979], [-1.783, 9.614, -8.93], [-5.832, 5.884, -8.825], [2.006, 5.769, -8.813], [-5.861, 3.85, -7.59], [2.033, 7.778, -7.565], [-1.972, 3.871, -7.566], [-1.886, 7.725, -7.513], [1.912, 3.887, -7.422], [0.044, 7.73, -6.17], [-3.886, 3.875, -6.182], [-3.834, 7.742, -6.148], [0.022, 0.004, -6.127], [-0.061, 3.868, -6.145], [0.0, 9.673, -4.788], [-3.869, 5.804, -4.788], [-3.869, 9.673, -4.788], [0.0, 1.935, -4.788], [0.0, 5.804, -4.788], [1.935, 5.804, -3.42], [-1.935, 1.935, -3.42], [-1.935, 5.804, -3.42], [-1.935, 9.673, -3.42], [-5.804, 5.804, -3.42], [1.935, 7.738, -2.052], [-1.935, 3.869, -2.052], [-1.935, 7.738, -2.052], [-5.804, 3.869, -2.052], [1.935, 3.869, -2.052], [-3.869, 7.738, -0.684], [0.0, 0.0, -0.684], [0.0, 3.869, -0.684], [0.0, 7.738, -0.684], [-3.869, 3.869, -0.684], [-3.869, 9.673, 0.684], [0.0, 1.935, 0.684], [0.0, 5.804, 0.684], [-3.869, 1.935, 0.684], [-3.869, 5.804, 0.684], [-1.935, 5.804, 2.052], [-1.935, 9.673, 2.052], [-5.804, 5.804, 2.052], [1.935, 5.804, 2.052], [-1.935, 1.935, 2.052], [-1.935, 7.738, 3.42], [-5.804, 3.869, 3.42], [1.935, 3.869, 3.42], [1.935, 7.738, 3.42], [-1.935, 3.869, 3.42], [0.0, 3.869, 4.788], [0.0, 7.738, 4.788], [-3.869, 3.869, 4.788], [-3.869, 7.738, 4.788], [0.0, 0.0, 4.788], [-0.001, 5.806, 6.158], [-3.873, 1.932, 6.174], [-3.879, 5.803, 6.149], [-3.87, 9.674, 6.149], [-0.004, 1.931, 6.151], [-1.947, 5.813, 7.513], [-5.812, 5.769, 7.522], [1.942, 5.834, 7.526], [-1.955, 9.646, 7.54], [-1.921, 1.941, 7.539], [-5.772, 7.734, 8.828], [-1.968, 3.896, 8.881], [-1.914, 7.712, 8.93], [-5.862, 3.831, 8.907], [1.954, 7.759, 8.937], [0.028, 4.006, 10.139], [-3.886, 7.667, 10.239], [-3.915, 3.73, 10.237], [0.03, 7.81, 10.308], [-3.878, 11.559, 10.371], [-0.136, 2.149, 11.52], [-4.186, 5.636, 11.587], [0.357, 5.807, 11.622], [-3.818, 9.542, 11.685], [-0.087, 9.716, 11.868], [-6.146, 5.573, 13.144], [-3.542, 7.4, 13.136], [-1.748, 1.45, 13.162], [-0.402, 7.518, 13.18], [-0.307, 4.236, 13.519], [2.219, 6.083, 13.508], [-3.553, 4.098, 13.55], [-2.194, 9.961, 13.575], [-2.03, 5.934, 14.488], [-0.068, 0.127, 14.477], [-5.771, 7.588, 14.486], [0.025, 9.475, 14.656], [-1.889, 2.945, 15.159], [-5.551, 4.219, 15.177], [0.224, 6.17, 15.195], [-3.852, 8.78, 15.203], [0.405, 2.22, 15.932], [-4.15, 6.195, 15.935], [-1.562, 8.012, 15.98], [1.687, 8.099, 15.975], [-4.028, 3.004, 16.808], [1.757, 4.919, 16.766], [-1.446, 4.845, 16.759], [-3.364, 10.668, 16.775], [-3.684, 8.13, 17.543], [-1.727, 2.316, 17.527], [0.006, 6.754, 17.536], [-5.801, 4.841, 17.531], [0.181, 3.54, 18.189], [-1.759, 9.34, 18.201], [-3.538, 5.029, 18.19], [2.276, 6.934, 18.202], [0.539, 8.746, 19.041], [-5.272, 6.818, 19.06], [-2.055, 6.859, 19.056], [-0.118, 1.059, 19.058], [-2.014, 3.65, 19.696], [-3.94, 9.455, 19.724], [0.58, 5.546, 19.714], [-5.222, 3.602, 19.708], [-1.639, 8.847, 20.578], [0.274, 3.07, 20.572], [2.055, 7.4, 20.568], [-3.743, 5.442, 20.559], [-5.549, 8.155, 21.231], [-3.592, 2.328, 21.216], [-1.476, 5.625, 21.236], [-7.288, 3.71, 21.226], [-1.297, 1.689, 21.996], [-3.247, 7.456, 21.954], [-0.02, 7.519, 22.034], [-5.838, 5.621, 21.984]]}}, {"contact_face": "(101)", "contact_strains_percent": [6.5, -5.6], "area_angstrom2": 59.9, "formula": "Al36P41Si23Ti30", "electron_barrier_eV": 0.47, "hole_barrier_eV": 1.79, "interface_energy_J_per_m2": 0.65, "rough_electron_barriers_at_the_semiconductors_upper_and_lower_faces_from_the_field_in_its_middle_eV": [0.64, 0.3], "k_mesh": [4, 4, 1], "largest_force_eV_per_angstrom": 0.086, "relaxation_settled": true, "thickest_mixed_layer_angstrom": 1.2, "contact_atoms": 53, "contact_atoms_over_3.6_angstrom_from_the_semiconductors": 28, "structure_from_the_learned_potential": {"lattice_angstrom": [[7.738, 0.0, 0.0], [0.0, 7.738, 0.0], [2.935, 1.471, 39.243]], "species": ["Ti", "Ti", "Si", "Si", "Si", "Si", "Si", "Si", "Si", "Si", "Ti", "Ti", "Ti", "Ti", "Ti", "Ti", "P", "P", "Ti", "Ti", "P", "P", "Al", "Al", "Al", "Al", "P", "P", "P", "P", "Al", "Al", "Al", "Al", "P", "P", "P", "P", "Al", "Al", "Al", "Al", "P", "P", "P", "P", "Al", "Al", "Al", "Al", "P", "P", "P", "P", "Al", "Al", "Al", "Al", "P", "P", "P", "P", "Al", "Al", "Al", "Al", "P", "P", "P", "P", "Al", "Al", "Al", "Al", "P", "P", "P", "P", "Al", "Al", "Al", "Al", "P", "P", "P", "P", "Al", "Al", "Al", "Al", "P", "P", "P", "P", "Ti", "Ti", "Ti", "Ti", "Ti", "Ti", "Si", "P", "Si", "Si", "Si", "Si", "Si", "Si", "Ti", "Ti", "Ti", "Ti", "Ti", "Ti", "Ti", "Ti", "Si", "Si", "Si", "Si", "Si", "Si", "Si", "Si", "Ti", "Ti", "Ti", "Ti", "Ti", "Ti"], "cartesian_positions_angstrom": [[2.866, 2.744, -17.204], [6.734, 2.744, -17.204], [4.793, 4.47, -17.137], [0.924, 4.467, -17.137], [6.738, 0.171, -16.781], [2.868, 0.171, -16.781], [4.809, 1.447, -16.023], [0.94, 1.447, -16.024], [2.845, 4.886, -15.73], [6.714, 4.886, -15.73], [0.931, 6.587, -15.633], [4.8, 6.587, -15.632], [4.732, 3.544, -14.622], [0.863, 3.543, -14.622], [6.798, 0.932, -14.276], [2.928, 0.931, -14.275], [1.098, 7.258, -13.274], [4.969, 7.258, -13.272], [6.845, 5.591, -13.265], [2.975, 5.591, -13.265], [2.677, 3.009, -13.013], [6.546, 3.008, -13.013], [0.66, 3.81, -11.668], [4.529, 3.81, -11.668], [3.499, 0.256, -11.574], [7.368, 0.256, -11.575], [3.634, 5.813, -10.446], [7.504, 5.814, -10.446], [0.234, 2.011, -10.15], [4.102, 2.012, -10.15], [5.644, 5.799, -8.98], [1.774, 5.799, -8.979], [2.123, 1.95, -8.784], [5.993, 1.95, -8.785], [5.836, 7.695, -7.544], [1.967, 7.695, -7.542], [5.77, 3.919, -7.524], [1.9, 3.919, -7.522], [3.844, 3.885, -6.139], [3.896, -0.014, -6.147], [-0.027, 3.885, -6.139], [0.025, -0.014, -6.147], [3.869, 5.804, -4.788], [3.869, 1.935, -4.788], [0.0, 5.804, -4.788], [0.0, 1.935, -4.788], [5.804, 1.935, -3.42], [5.804, 5.804, -3.42], [1.935, 1.935, -3.42], [1.935, 5.804, -3.42], [5.804, 3.869, -2.052], [5.804, 0.0, -2.052], [1.935, 3.869, -2.052], [1.935, 0.0, -2.052], [0.0, 0.0, -0.684], [0.0, 3.869, -0.684], [3.869, 0.0, -0.684], [3.869, 3.869, -0.684], [0.0, 1.935, 0.684], [0.0, 5.804, 0.684], [3.869, 1.935, 0.684], [3.869, 5.804, 0.684], [1.935, 5.804, 2.052], [1.935, 1.935, 2.052], [5.804, 5.804, 2.052], [5.804, 1.935, 2.052], [1.935, 0.0, 3.42], [1.935, 3.869, 3.42], [5.804, 0.0, 3.42], [5.804, 3.869, 3.42], [3.869, 3.869, 4.788], [3.869, 0.0, 4.788], [7.738, 3.869, 4.788], [7.738, 0.0, 4.788], [3.869, 5.807, 6.145], [3.869, 1.931, 6.184], [7.739, 5.808, 6.143], [7.738, 1.931, 6.182], [5.806, 5.81, 7.494], [1.934, 5.81, 7.494], [1.933, 1.926, 7.559], [5.805, 1.926, 7.559], [5.811, 3.907, 8.888], [1.93, 3.908, 8.888], [5.806, 7.697, 8.927], [1.931, 7.697, 8.927], [3.872, 3.958, 10.219], [0.002, 3.941, 10.243], [3.869, 7.67, 10.296], [7.738, 7.653, 10.307], [3.869, 1.933, 11.53], [-0.0, 1.892, 11.57], [3.868, 5.873, 11.863], [7.737, 5.885, 11.911], [7.737, 3.793, 13.022], [3.87, 3.811, 13.026], [5.768, 1.464, 13.2], [1.968, 1.465, 13.201], [1.986, 6.107, 13.935], [5.751, 6.106, 13.935], [7.736, 0.062, 14.196], [3.865, 0.1, 14.208], [1.932, 3.527, 14.609], [5.804, 3.526, 14.61], [7.737, 4.819, 15.328], [3.868, 4.769, 15.369], [5.845, 0.47, 15.659], [1.887, 0.47, 15.659], [3.867, 2.169, 15.72], [-0.001, 2.216, 15.743], [3.868, 6.89, 16.715], [7.737, 6.859, 16.778], [1.92, 4.38, 17.1], [5.814, 4.38, 17.101], [1.935, 1.284, 18.09], [5.797, 1.284, 18.09], [3.866, 3.012, 18.172], [7.735, 3.006, 18.186], [1.938, 6.455, 18.511], [5.795, 6.455, 18.512], [3.865, 7.716, 19.255], [7.734, 7.717, 19.267], [1.931, 3.406, 19.61], [5.8, 3.406, 19.61], [3.866, 5.134, 19.677], [7.735, 5.136, 19.679], [3.868, 2.048, 20.71], [7.738, 2.05, 20.715], [1.934, 7.308, 21.016], [5.797, 7.308, 21.016]]}, "structure_relaxed_in_r2scan": {"lattice_angstrom": [[7.738, 0.0, 0.0], [0.0, 7.738, 0.0], [2.95, 1.526, 39.24]], "species": ["Ti", "Ti", "Si", "Si", "Si", "Si", "Si", "Si", "Si", "Si", "Ti", "Ti", "Ti", "Ti", "Ti", "Ti", "P", "P", "Ti", "Ti", "P", "P", "Al", "Al", "Al", "Al", "P", "P", "P", "P", "Al", "Al", "Al", "Al", "P", "P", "P", "P", "Al", "Al", "Al", "Al", "P", "P", "P", "P", "Al", "Al", "Al", "Al", "P", "P", "P", "P", "Al", "Al", "Al", "Al", "P", "P", "P", "P", "Al", "Al", "Al", "Al", "P", "P", "P", "P", "Al", "Al", "Al", "Al", "P", "P", "P", "P", "Al", "Al", "Al", "Al", "P", "P", "P", "P", "Al", "Al", "Al", "Al", "P", "P", "P", "P", "Ti", "Ti", "Ti", "Ti", "Ti", "Ti", "Si", "P", "Si", "Si", "Si", "Si", "Si", "Si", "Ti", "Ti", "Ti", "Ti", "Ti", "Ti", "Ti", "Ti", "Si", "Si", "Si", "Si", "Si", "Si", "Si", "Si", "Ti", "Ti", "Ti", "Ti", "Ti", "Ti"], "cartesian_positions_angstrom": [[2.848, 2.75, -17.204], [6.715, 2.75, -17.204], [4.777, 4.459, -17.149], [0.908, 4.454, -17.147], [6.73, 0.157, -16.795], [2.859, 0.156, -16.794], [4.799, 1.464, -15.999], [0.93, 1.464, -16.0], [2.838, 4.9, -15.739], [6.707, 4.9, -15.739], [0.926, 6.582, -15.668], [4.797, 6.583, -15.667], [4.749, 3.592, -14.612], [0.879, 3.592, -14.612], [6.78, 0.892, -14.271], [2.91, 0.891, -14.27], [1.056, 7.193, -13.316], [4.926, 7.193, -13.315], [6.815, 5.549, -13.252], [2.946, 5.55, -13.251], [2.657, 2.956, -13.007], [6.526, 2.955, -13.007], [0.646, 3.796, -11.707], [4.515, 3.797, -11.707], [3.533, 0.248, -11.599], [7.402, 0.248, -11.6], [3.638, 5.82, -10.444], [7.508, 5.82, -10.444], [0.243, 2.015, -10.158], [4.112, 2.016, -10.158], [5.639, 5.808, -9.006], [1.77, 5.807, -9.005], [2.131, 1.956, -8.803], [6.001, 1.956, -8.803], [5.835, 7.701, -7.546], [1.966, 7.701, -7.546], [5.786, 3.927, -7.528], [1.916, 3.927, -7.528], [3.856, 3.885, -6.156], [3.895, -0.012, -6.164], [-0.014, 3.885, -6.156], [0.025, -0.012, -6.164], [3.869, 5.804, -4.788], [3.869, 1.935, -4.788], [0.0, 5.804, -4.788], [0.0, 1.935, -4.788], [5.804, 1.935, -3.42], [5.804, 5.804, -3.42], [1.935, 1.935, -3.42], [1.935, 5.804, -3.42], [5.804, 3.869, -2.052], [5.804, 0.0, -2.052], [1.935, 3.869, -2.052], [1.935, 0.0, -2.052], [0.0, 0.0, -0.684], [0.0, 3.869, -0.684], [3.869, 0.0, -0.684], [3.869, 3.869, -0.684], [0.0, 1.935, 0.684], [0.0, 5.804, 0.684], [3.869, 1.935, 0.684], [3.869, 5.804, 0.684], [1.935, 5.804, 2.052], [1.935, 1.935, 2.052], [5.804, 5.804, 2.052], [5.804, 1.935, 2.052], [1.935, 0.0, 3.42], [1.935, 3.869, 3.42], [5.804, 0.0, 3.42], [5.804, 3.869, 3.42], [3.869, 3.869, 4.788], [3.869, 0.0, 4.788], [7.738, 3.869, 4.788], [7.738, 0.0, 4.788], [3.869, 5.806, 6.139], [3.868, 1.929, 6.181], [7.738, 5.806, 6.137], [7.738, 1.929, 6.178], [5.805, 5.813, 7.5], [1.932, 5.813, 7.5], [1.931, 1.916, 7.572], [5.805, 1.916, 7.572], [5.808, 3.906, 8.885], [1.928, 3.906, 8.885], [5.806, 7.688, 8.932], [1.929, 7.688, 8.932], [3.868, 3.964, 10.232], [-0.002, 3.956, 10.257], [3.867, 7.632, 10.314], [7.736, 7.628, 10.332], [3.867, 1.918, 11.502], [-0.002, 1.9, 11.535], [3.866, 5.848, 11.886], [7.735, 5.89, 11.964], [7.737, 3.763, 13.034], [3.867, 3.763, 13.044], [5.779, 1.455, 13.174], [1.954, 1.454, 13.174], [2.012, 6.091, 13.969], [5.722, 6.091, 13.969], [7.735, 0.031, 14.177], [3.867, 0.09, 14.233], [1.928, 3.52, 14.622], [5.805, 3.52, 14.622], [7.734, 4.832, 15.332], [3.865, 4.764, 15.381], [5.834, 0.467, 15.659], [1.896, 0.466, 15.659], [3.865, 2.159, 15.71], [-0.003, 2.198, 15.727], [3.865, 6.899, 16.724], [7.733, 6.88, 16.774], [1.914, 4.382, 17.082], [5.815, 4.382, 17.082], [1.934, 1.306, 18.104], [5.798, 1.306, 18.104], [3.866, 3.017, 18.165], [7.735, 3.011, 18.174], [1.934, 6.47, 18.488], [5.794, 6.47, 18.489], [3.865, 7.753, 19.268], [7.734, 7.752, 19.28], [1.931, 3.44, 19.612], [5.801, 3.44, 19.612], [3.864, 5.157, 19.657], [7.733, 5.16, 19.657], [3.868, 2.101, 20.713], [7.737, 2.1, 20.718], [1.934, 7.33, 20.991], [5.793, 7.33, 20.991]]}}], "notes_on_the_results": {"notes": ["in cells 1, 2 and 3 the two interfaces together are rich in the semiconductor's anions, as the search could choose among a face's endings and add atoms; a real contact with fewer to draw on could have another barrier", "the chemical potentials given are in the middle of the range that the two crystals allow; the search could add or remove atoms at those, as if from a reservoir, and the interface energy includes what that gained; had the two crystals been their only source, with pure elements left over, the same cells would give about 2.1 J/m², or less if those elements reacted in turn", "in 1 of its 3 cells the two crystals have mixed, so the interface isn't abrupt: the barrier there is that of the mixed layer found, and not of the contact's own crystal and face, and the interface energy includes the heat of that reaction, as far as this thin cell and short search let it go"]}, "run_times": ["structure search with the learned potential PET-MAD, 4 runs (130 to 216 atoms): 516 to 1,153 s each on 16 vCPUs (AMD EPYC).", "r²SCAN relaxation in our DFT code, 3 runs (130 to 216 atoms): 62 to 296 s each on 16 vCPUs (AMD EPYC).", "r²SCAN single point in our DFT code (216 atoms): 836 s on 60 vCPUs (AMD EPYC).", "r²SCAN single point in our DFT code, 2 runs (130 to 158 atoms): 142 to 191 s each on 16 vCPUs (AMD EPYC)."]}